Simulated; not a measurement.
{"material": "PtTeSe on HfSeS", "family": "stacked monolayers of transition-metal dichalcogenides", "design": {"first": "HfSeS", "second": "PtTeSe"}, "what": "The band offsets of one monolayer on another. The barrier for an electron is the second sheet's conduction edge less the first's, and for a hole the first's valence edge less the second's. Where a sheet's two faces are of different elements, the one named last faces the other sheet. A polar sheet's free structure may be given either way up. No sheet's stability was tested. Structures are Cartesian, in Å.", "method": "Each free sheet is relaxed in r²SCAN+rVV10 within its structure type, after a rough relaxation in PBEsol. Its band edges against the vacuum are HSE06's, with r²SCAN's shift by spin–orbit coupling. A slightly strained common cell, relaxed in r²SCAN+rVV10, adds the dipole that joining makes. It stands for a twisted or incommensurate stack, on which the spacing and binding depend. The sheets' mixing of states and screening of each other are left out, as are excitons, and an alloy is one ordered cell. All is in VASP, without spin polarisation.", "check_against_measurements": {"summary": "Five measured barriers for electrons, all between dichalcogenides of Mo, W or Pt, were missed by 0.07 eV on average, and the difference between two that share a sheet by 0.13 eV, against 0.29 for predicting no change. Three are differences of excitons' energies that neglect their binding, so are probably too small (Baranowski 2017, Catanzaro 2023, Zhao 2024), one is converted from a valence offset (Li 2021, with Goryca 2019's gaps), and the only one from tunnelling spectra was missed by 0.26 eV (Zhang 2025). No polar sheet, no sheet of Zr, Hf or Pd, and no gap or binding energy was checked.", "properties": {"barrier for electrons": {"bar": "missed, with only five measured junctions and four independent changes, where it asks for six of each (their error in a change was 0.13 eV, against 0.29 for predicting none)", "least_change_taken_as_resolved": "0.3 eV"}}, "failed": {"barrier for holes": "an error in a change of 1.12 eV, against a bar of 0.35 and 1.07 for predicting no change, mostly through three doubtful measurements among nine"}}, "caution": "Some of these results are doubtful; see the notes after them.", "first": {"name": "HfSeS", "formula": "HfSeS", "structure_type": "octahedra, like CdI₂", "edges_against_the_facing_vacuum_eV": {"r2SCAN": {"valence": -6.076, "conduction": -4.917}, "HSE06": {"valence": -6.325, "conduction": -4.769}, "HSE06_with_spin_orbit_shift": {"valence": -6.178, "conduction": -4.767}}, "edges_in_this_cell's_zone": ["Γ", "M"], "gap_eV": 1.411, "least_direct_gap_eV": 2.289, "vacuum_rise_from_far_to_facing_side_eV": -0.069, "before_relaxing": {"symbols": ["S", "Hf", "Se"], "cell": [[3.6465, 0.0, 0.0], [-1.82325, 3.157962, 0.0], [0.0, 0.0, 17.129279]], "positions": [[-0.0, 2.105308, 7.0], [0.0, 0.0, 8.438812], [1.82325, 1.052654, 10.129279]]}, "relaxed": {"symbols": ["S", "Hf", "Se"], "cell": [[3.689182, 0.0, 0.0], [-1.844591, 3.194925, 0.0], [0.0, 0.0, 16.992775]], "positions": [[-0.0, 2.12995, 7.0], [-0.0, 0.0, 8.385896], [1.844591, 1.064975, 9.992775]]}}, "second": {"name": "PtTeSe", "formula": "PtTeSe", "structure_type": "octahedra, like CdI₂", "edges_against_the_facing_vacuum_eV": {"r2SCAN": {"valence": -5.848, "conduction": -4.722}, "HSE06": {"valence": -5.997, "conduction": -4.565}, "HSE06_with_spin_orbit_shift": {"valence": -5.727, "conduction": -4.596}}, "edges_in_this_cell's_zone": ["Γ", "0.82 Å⁻¹ from Γ"], "gap_eV": 1.131, "least_direct_gap_eV": 1.656, "vacuum_rise_from_far_to_facing_side_eV": 0.883, "before_relaxing": {"symbols": ["Se", "Pt", "Te"], "cell": [[3.6608, 0.0, 0.0], [-1.8304, 3.170346, 0.0], [0.0, 0.0, 17.188142]], "positions": [[-0.0, 2.113564, 7.0], [0.0, 0.0, 8.444454], [1.8304, 1.056782, 10.188142]]}, "relaxed": {"symbols": ["Se", "Pt", "Te"], "cell": [[3.832608, 0.0, 0.0], [-1.916304, 3.319136, 0.0], [0.0, 0.0, 16.727501]], "positions": [[-0.0, 2.212757, 7.0], [-0.0, 0.0, 8.309944], [1.916304, 1.106379, 9.727501]]}}, "alignment": "type II, with electrons in HfSeS and holes in PtTeSe, 0.94 eV apart", "barriers_from_first_into_second_eV": {"electron": 0.193, "hole": -0.472}, "stack": {"principal_strains": [[-0.0009, -0.0009], [0.0009, 0.0009]], "spacing_A": 3.328, "rigid_binding_meV_per_A2": 14.33, "rise_of_second_sheet_by_the_dipole_eV": 0.022, "before_relaxing": {"symbols": ["S", "Hf", "Se", "S", "Hf", "Se", "S", "Hf", "Se", "S", "Hf", "Se", "S", "Hf", "Se", "S", "Hf", "Se", "S", "Hf", "Se", "S", "Hf", "Se", "S", "Hf", "Se", "S", "Hf", "Se", "S", "Hf", "Se", "S", "Hf", "Se", "S", "Hf", "Se", "Se", "Pt", "Te", "Se", "Pt", "Te", "Se", "Pt", "Te", "Se", "Pt", "Te", "Se", "Pt", "Te", "Se", "Pt", "Te", "Se", "Pt", "Te", "Se", "Pt", "Te", "Se", "Pt", "Te", "Se", "Pt", "Te", "Se", "Pt", "Te", "Se", "Pt", "Te"], "cell": [[13.289045, 0.0, 0.0], [6.644523, 11.50865, 0.0], [0.0, 0.0, 23.059276]], "positions": [[11.755694, 9.147902, 9.992775], [10.222343, 10.62337, 8.606879], [9.711225, 8.557714, 7.0], [15.333514, 8.262621, 9.992775], [13.800162, 9.738089, 8.606879], [13.289045, 7.672434, 7.0], [5.622288, 7.37734, 9.992775], [17.377982, 8.852808, 8.606879], [16.866865, 6.787153, 7.0], [9.200108, 6.492059, 9.992775], [7.666757, 7.967527, 8.606879], [7.15564, 5.901872, 7.0], [12.777928, 5.606778, 9.992775], [11.244577, 7.082246, 8.606879], [10.733459, 5.016591, 7.0], [3.066703, 4.721498, 9.992775], [14.822396, 6.196966, 8.606879], [14.311279, 4.13131, 7.0], [6.644523, 3.836217, 9.992775], [5.111171, 5.311685, 8.606879], [4.600054, 3.24603, 7.0], [10.222342, 2.950936, 9.992775], [8.688991, 4.426404, 8.606879], [8.177874, 2.360749, 7.0], [13.800162, 2.065655, 9.992775], [12.266811, 3.541123, 8.606879], [11.755694, 1.475468, 7.0], [4.088937, 1.180374, 9.992775], [2.555586, 2.655842, 8.606879], [2.044468, 0.590187, 7.0], [7.666757, 0.295094, 9.992775], [6.133405, 1.770562, 8.606879], [12.266811, 11.213557, 7.0], [17.889099, 10.918463, 9.992775], [9.711225, 0.885281, 8.606879], [15.844631, 10.328276, 7.0], [8.177874, 10.033182, 9.992775], [0.0, 0.0, 8.606879], [6.133406, 9.442995, 7.0], [4.739682, 7.842434, 13.331775], [16.921306, 9.760542, 14.641719], [15.813886, 7.842433, 16.059276], [11.384204, 7.842434, 13.331775], [10.276784, 9.760542, 14.641719], [9.169364, 7.842433, 16.059276], [14.706465, 5.924326, 13.331775], [13.599045, 7.842434, 14.641719], [12.491625, 5.924325, 16.059276], [8.061943, 5.924326, 13.331775], [6.954523, 7.842434, 14.641719], [5.847102, 5.924325, 16.059276], [11.384204, 4.006217, 13.331775], [10.276784, 5.924325, 14.641719], [9.169364, 4.006217, 16.059276], [1.41742, 2.088109, 13.331775], [13.599045, 4.006217, 14.641719], [12.491625, 2.088108, 16.059276], [4.739682, 4.006217, 13.331775], [3.632261, 5.924325, 14.641719], [2.524841, 4.006217, 16.059276], [8.061943, 2.088109, 13.331775], [6.954523, 4.006217, 14.641719], [5.847102, 2.088108, 16.059276], [11.384204, 0.17, 13.331775], [10.276784, 2.088108, 14.641719], [9.169363, 0.17, 16.059276], [4.739681, 0.17, 13.331775], [3.632261, 2.088108, 14.641719], [2.524841, 0.17, 16.059276], [14.706465, 9.760542, 13.331775], [6.954522, 0.17, 14.641719], [12.491625, 9.760542, 16.059276], [8.061943, 9.760542, 13.331775], [0.31, 0.17, 14.641719], [5.847103, 9.760542, 16.059276]]}, "relaxed": {"symbols": ["S", "Hf", "Se", "S", "Hf", "Se", "S", "Hf", "Se", "S", "Hf", "Se", "S", "Hf", "Se", "S", "Hf", "Se", "S", "Hf", "Se", "S", "Hf", "Se", "S", "Hf", "Se", "S", "Hf", "Se", "S", "Hf", "Se", "S", "Hf", "Se", "S", "Hf", "Se", "Se", "Pt", "Te", "Se", "Pt", "Te", "Se", "Pt", "Te", "Se", "Pt", "Te", "Se", "Pt", "Te", "Se", "Pt", "Te", "Se", "Pt", "Te", "Se", "Pt", "Te", "Se", "Pt", "Te", "Se", "Pt", "Te", "Se", "Pt", "Te", "Se", "Pt", "Te"], "cell": [[13.289045, 0.0, 0.0], [6.644523, 11.50865, 0.0], [0.0, 0.0, 23.050888]], "positions": [[11.757261, 9.151517, 9.997936], [10.222479, 10.624435, 8.609776], [9.711274, 8.556954, 7.00096], [15.334107, 8.260691, 10.000804], [13.800309, 9.73912, 8.611152], [13.289402, 7.672384, 7.00257], [5.629218, 7.372998, 9.992625], [17.378577, 8.852415, 8.609956], [16.866725, 6.786186, 7.002], [9.203586, 6.494849, 9.997192], [7.667265, 7.967444, 8.609213], [7.157332, 5.90087, 7.00088], [12.777524, 5.607764, 10.00266], [11.244558, 7.082558, 8.610734], [10.733751, 5.016229, 7.002134], [3.065925, 4.720061, 10.00183], [14.822778, 6.196732, 8.6115], [14.312116, 4.131059, 7.002235], [6.646575, 3.836272, 10.004854], [5.112238, 5.310677, 8.611176], [4.600165, 3.247173, 7.001409], [10.218183, 2.947623, 10.001104], [8.688535, 4.426196, 8.611541], [8.177572, 2.36003, 7.001504], [13.794402, 2.063717, 9.991455], [12.265847, 3.540557, 8.610963], [11.753885, 1.476066, 7.000494], [4.087244, 1.186978, 9.996589], [2.555497, 2.655637, 8.610112], [2.045228, 0.591882, 7.000074], [7.666855, 0.294656, 10.003076], [6.133947, 1.771182, 8.611831], [12.267446, 11.214651, 7.001555], [17.888865, 10.913948, 9.989402], [9.710971, 0.885278, 8.610843], [15.843661, 10.329327, 7.001617], [8.17837, 10.036141, 9.982459], [-0.000489, -9e-05, 8.608616], [6.132822, 9.441747, 7.0], [4.734768, 7.845518, 13.328407], [16.919443, 9.760298, 14.631746], [15.813285, 7.842359, 16.046709], [11.382359, 7.838094, 13.32388], [10.277977, 9.758935, 14.632397], [9.168243, 7.841254, 16.04828], [14.707672, 5.925347, 13.320574], [13.598988, 7.842121, 14.629503], [12.49139, 5.924462, 16.046502], [8.056414, 5.92074, 13.324881], [6.952694, 7.841184, 14.633379], [5.846382, 5.922446, 16.049447], [11.385192, 4.006541, 13.322043], [10.276704, 5.924446, 14.631274], [9.167457, 4.006632, 16.049959], [1.424622, 2.089, 13.329714], [13.598353, 4.007201, 14.629905], [12.490738, 2.089431, 16.048218], [4.741785, 4.003811, 13.320814], [3.631108, 5.923378, 14.63116], [2.525203, 4.005563, 16.047456], [8.062051, 2.090969, 13.320048], [6.953005, 4.00485, 14.630913], [5.848092, 2.087641, 16.050888], [11.384777, 0.177104, 13.331906], [10.275825, 2.090651, 14.632013], [9.169484, 0.171919, 16.049685], [4.744311, 0.166615, 13.326008], [3.633403, 2.088183, 14.632185], [2.526791, 0.169799, 16.048737], [14.704978, 9.763606, 13.321453], [6.955932, 0.170167, 14.631791], [12.492532, 9.761034, 16.04759], [8.060729, 9.756849, 13.336886], [0.310588, 0.17122, 14.634994], [5.84602, 9.760834, 16.048139]]}}, "notes_on_the_results": {"warnings": ["One barrier is too near zero for this method to settle the type of alignment."]}, "run_times": ["r²SCAN+rVV10 relaxation of a free sheet in VASP, on 9×9 k-points (3 atoms): 1,118 s on 16 vCPUs (AMD EPYC).", "r²SCAN and HSE06 bands of a free sheet in VASP, on 12×12 k-points, 2 runs (3 atoms): 87 to 145 s each on 16 vCPUs (Intel Xeon).", "r²SCAN bands of a free sheet with spin–orbit coupling in VASP, on 24×24 k-points, 2 runs (3 atoms): 318 to 518 s each on 16 vCPUs (AMD EPYC, Intel Xeon).", "r²SCAN+rVV10 relaxation of a free sheet in VASP, on 8×8 k-points (3 atoms): 278 s on 16 vCPUs (AMD EPYC).", "r²SCAN+rVV10 search for the stack's spacing in VASP, on 2×2 k-points (75 atoms): 683 s on 60 vCPUs (AMD EPYC).", "r²SCAN+rVV10 relaxation of the stack in VASP, on 2×2 k-points (75 atoms): 1,424 s on 60 vCPUs (AMD EPYC).", "r²SCAN+rVV10 energy and dipole of the stack in VASP, on 2×2 k-points (75 atoms): 807 s on 60 vCPUs (AMD EPYC).", "r²SCAN+rVV10 energy and dipole of the stack's lower sheet in VASP, on 2×2 k-points (39 atoms): 1,718 s on 60 vCPUs (AMD EPYC).", "r²SCAN+rVV10 energy and dipole of the stack's upper sheet in VASP, on 2×2 k-points (36 atoms): 402 s on 60 vCPUs (AMD EPYC)."]}